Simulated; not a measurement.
{"formula": "Ba3Au2In7", "space_group": "R-3m", "property": "Bader charges", "method": {"name": "r²SCAN, with Bader's analysis of the density", "program": "our DFT code", "known_error": "In our tests on over 100 crystals, our DFT code's and VASP's mean charges of an element differed by 0.01 e in the median, and by about 0.3 e at most, in perchlorates, where our DFT code's match a calculation with all the electrons."}, "notes": ["Sites are numbered by element in the order of the structure's list, and are given only where an element's atoms differ by 0.05 e or more.", "A Bader charge is not an oxidation state: in a salt it's usually smaller, and in an alloy it also counts how the atoms share the space.", "Our own script averages the atoms' charges, and gives any maximum of the density on a bond between two like atoms of a non-metal or metalloid to those atoms.", "Electrons between the atoms, as in an electride, count as an atom's unless the density has a maximum there.", "The values leave out spin–orbit coupling."], "structure": {"cell": {"a": 6.367, "c": 29.138}, "sites": [["Ba", "3a", 0, 0, 0], ["Ba", "6c", 0, 0, 0.1428], ["Au", "6c", 0, 0, 0.3366], ["In", "3b", 0, 0, 0.5], ["In", "18h", 0.1624, 0.8376, 0.2569]], "relaxed_in": "r²SCAN", "starting_structure": "a calculated one from the Alexandria database"}, "values": {"mean_charges_e": {"Ba": 1.16, "Au": -0.94, "In": -0.23}, "charges_of_unlike_sites_e": {"Ba1": 1.28, "Ba2": 1.1, "In1": -0.46, "In2": -0.19}, "mean_basin_volumes_Å3": {"Ba": 29.1, "Au": 27.0, "In": 28.5}}, "ground_state": {"method": "r²SCAN", "program": "our DFT code", "energy_above_hull_meV_per_atom": 80, "magnetic_order": "none"}, "run_times": {"this_property": ["Our DFT code, r²SCAN single point with Bader charges (12 atoms, 256 k-points): 25 s on 4 vCPUs (AMD EPYC)."]}}